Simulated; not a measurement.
{"formula": "Ti2Ta", "space_group": "P6/mmm", "property": "Bader charges", "method": {"name": "r²SCAN, with Bader's analysis of the density", "program": "our DFT code", "known_error": "In our tests on over 100 crystals, our DFT code's and VASP's mean charges of an element differed by 0.01 e in the median, and by about 0.3 e at most, in perchlorates, where our DFT code's match a calculation with all the electrons."}, "notes": ["A Bader charge is not an oxidation state: in a salt it's usually smaller, and in an alloy it also counts how the atoms share the space.", "Our own script averages the atoms' charges, and gives any maximum of the density on a bond between two like atoms of a non-metal or metalloid to those atoms.", "Electrons between the atoms, as in an electride, count as an atom's unless the density has a maximum there.", "The values leave out spin–orbit coupling.", "The remaining notes are on the crystal's structure and ground state.", "r²SCAN can give a metal moments that are too large, or that the real one lacks, and can choose the wrong order."], "structure": {"cell": {"a": 4.731, "c": 2.734}, "sites": [["Ti", "2c", "1/3", "2/3", 0], ["Ta", "1b", 0, 0, 0.5]], "relaxed_in": "r²SCAN", "starting_structure": "a calculated one from the Alexandria database"}, "values": {"mean_charges_e": {"Ti": 0.65, "Ta": -1.3}, "mean_basin_volumes_Å3": {"Ti": 13.5, "Ta": 25.9}}, "ground_state": {"method": "r²SCAN", "program": "our DFT code", "energy_above_hull_meV_per_atom": 51, "magnetic_order": "antiferromagnetic"}, "run_times": {"this_property": ["Our DFT code, r²SCAN single point with Bader charges (3 atoms, 4,704 k-points, spin-polarised): 2.0 min on 4 vCPUs (Intel Xeon)."]}}